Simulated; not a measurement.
{"formula": "PuNiGa", "space_group": "P-62m", "property": "electric field gradients and quadrupole couplings", "method": {"name": "r²SCAN", "program": "our DFT code", "known_error": "In our tests on 74 crystals, none a known magnet or with a U, 83 quadrupole couplings lay typically 10% from the measured ones, but small ones can be far off, and in four salts with nearly degenerate d orbitals Fe's Mössbauer splittings were mostly 1.6 to 3 times too large."}, "notes": ["The gradients are for atoms at rest. Vzz is the tensor's principal value of largest size. A coupling is the size of eQVzz/h, for the isotope's tabulated quadrupole moment Q (Stone, IAEA, INDC(NDS)-0833, 2021). A site's number counts its element's sites in the structure's order.", "Spin–orbit coupling is left out, which can move the gradients at and beside Pu. In our tests it moved some heavy elements' by next to nothing, and Bi's in Bi₂Se₃ by over half.", "The remaining notes are on the crystal's structure and ground state.", "A partly filled 5f shell has several states in r²SCAN, and a calculation can end in one that is up to 0.1 eV per atom above the lowest, with another gap and another ranking of the magnetic orders. In our tests, r²SCAN's volumes for metals with moments on plutonium ran from 6% too small to 10% too large.", "The ground state's moments on plutonium are the spins alone, without the orbital moments that spin–orbit coupling brings. The real moments on plutonium, and their order, may be quite different, and in many such metals they vanish.", "DFT can miss strong correlation in the 5f bands of plutonium, so the real states at the Fermi level may be quite different.", "r²SCAN can give a metal moments that are too large, or that the real one lacks, and can choose the wrong order."], "caution": "Some of these results are doubtful; see the notes after them.", "values": {"sites": {"Pu": {"Vzz_1e21_V_per_m2": null}, "Ni1": {"Vzz_1e21_V_per_m2": -0.62, "asymmetry": 0.93, "isotope": "61Ni", "quadrupole_coupling_size_MHz": 2.42, "highest_NQR_line_MHz": 1.37}, "Ni2": {"Vzz_1e21_V_per_m2": 7.19, "asymmetry": 0.15, "isotope": "61Ni", "quadrupole_coupling_size_MHz": 28.2, "highest_NQR_line_MHz": 14.1}, "Ga": {"Vzz_1e21_V_per_m2": -4.61, "asymmetry": 0.44, "Vzz_axis": "along c", "isotope": "69Ga", "quadrupole_coupling_size_MHz": 19.1, "highest_NQR_line_MHz": 9.84}}}, "structure": {"cell": {"a": 6.795, "c": 3.95}, "sites": [["Pu", "3f", 0.4295, 0, 0], ["Ni", "1a", 0, 0, 0], ["Ni", "2d", "1/3", "2/3", 0.5], ["Ga", "3g", 0.7673, 0, 0.5]], "relaxed_in": "r²SCAN", "starting_structure": "a calculated one from the Materials Project"}, "ground_state": {"method": "r²SCAN", "program": "our DFT code", "energy_above_hull_meV_per_atom": 0, "magnetic_order": "antiferromagnetic"}, "notes_on_the_results": {"notes": ["In 10²¹ V/m², Vzz comes out as +32.0 (asymmetry 0.53) at Pu. That isn't given as a value, since the f shell may be partly filled, and this calculation can't be relied on for which of its orbitals are filled.", "By Löwdin's projections, Ga's p orbital along the axis of Vzz holds 0.79 electrons, and the two across it 0.70 each on average. These counts move charge from anions to cations, so they compare only between sites with like neighbours, and to about 0.03 electron. In our tests an imbalance of under 0.2 electron followed the gradient poorly.", "The gradient at Ni1 and Ni2 is less sure than the known error says. In our repeats of gradients over 0.3 × 10²¹ V/m² that passed our other checks, our DFT code's and VASP's sizes differed by over a quarter at 17 of 48 sites of Ni and 12 of 44 of Ir, against 4% of all others.", "At Ni1 and Ni2, a coarser mesh of k-points may change the gradient by up to a quarter, or by 0.04 × 10²¹ V/m² where it is small.", "The gradients are those of the magnetic state, whose order, uneven filling of the orbitals or slight distortion can give a site a gradient or an asymmetry that the structure's symmetry forbids. Where it makes a site's atoms differ, the largest is given. Vzz runs from −4.61 to −3.26 at Ga and from +27.6 to +32.0 at Pu. An NQR line leaves out the hyperfine field of that order, which would split it.", "Where the asymmetry is near 1, Vzz's sign and axis say little.", "The remaining notes are on the crystal's structure and ground state.", "In its magnetic order, a distortion shifts atoms by up to 0.03 Å, which is averaged out in the structure that is given.", "Spin–orbit coupling takes the ground state's density of states at the Fermi level from 0.83 to 0.64 per eV per atom. So large a change may come from a sharp peak, and is then unreliable."]}, "run_times": {"this_property": ["Our DFT code, r²SCAN single point with electric field gradients, 2 runs (18 atoms, spin-polarised): 2.6 min (300 k-points) and 3.3 min (576 k-points) on 16 vCPUs (AMD EPYC).", "Our DFT code, r²SCAN single point (18 atoms, 300 k-points, spin-polarised): 2.8 min on 16 vCPUs (AMD EPYC).", "Together these used 2.3 vCPU-hours."]}}